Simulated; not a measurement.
{"series": "Core levels after adsorption of AlMe2Cl on α-quartz SiO₂(0001)", "what_changes": "how the surface is ended", "about": "These values are gathered from the members' own records, and the series may have further members that aren't given here. A pair of members is compared in the methods that have both. The methods disagree on it if two put it in opposite orders, each by more than any stated margin, and it's otherwise too close to tell if one is within that margin. Signs are counted likewise. A percentage is null where the mean size is within the margin. Agreement between methods doesn't show that they're right.", "quantities": [{"quantity": "Al 2p3/2 binding energy from the clean face's vacuum level, in eV", "methods_and_checks": ["Plane-wave PAW DFT in VASP 6.6.1, as the difference of total energies with and without a core hole, corrected on a surface for the hole's periodic images. Each functional takes the same structure, which r²SCAN+rVV10 in our DFT code relaxed, mostly from a learned potential's proposal. Each element's binding energies are tied to one measured line, so the functionals' agreement on their size shows little, and it's their changes between members that test them. The runs have a frozen core, and on our test molecules r²SCAN's 2p shifts of Al, Si, P and S were on average 6 to 7% larger than all-electron PySCF's, by up to 0.6 eV, and some metals' were off by as large a share or more. A small shift whose initial- and final-state parts nearly cancel can be off by a larger one. A member with unlike atoms of an element gives the sort that its note names. Unless the quantity names an element, that atom can be of another element from one member to the next, as the one that binds comes first. Outside metals each face has its own zero, its vacuum level, so a change of binding energy between faces includes that of their potentials, and spectra wouldn't show it as it stands. Members can differ in their site and coverage, and their own records have the known errors."], "members": [{"member": "bare α-quartz SiO₂(0001), closed by siloxane bridges", "note": "2p3/2 of Al in AlMe2Cl, bonded to 2 C and Cl, and to O of the surface; its sort is unchecked against measurements", "r²SCAN": 79.03, "HSE06": 79.0, "PBEsol": 78.89}, {"member": "α-quartz SiO₂(0001) with 9.7 geminal silanols per nm²", "note": "2p3/2 of Al in AlMe2Cl, bonded to 2 C and Cl, and to O of the surface; its sort is unchecked against measurements", "r²SCAN": 78.9, "HSE06": 78.85, "PBEsol": 78.76}], "agreement": {"margin": 0.1, "all methods": {"on_each_member's_sign": {"agree": 2, "disagree": 0}, "on_each_pair's_order": {"agree": 1, "disagree": 0}}, "HSE06 against r²SCAN": {"on_each_member's_sign": {"agree": 2, "disagree": 0}, "on_each_pair's_order": {"agree": 1, "disagree": 0}, "mean_difference": -0.04, "mean_absolute_difference_as_percent_of_the_mean_size": 0.1, "mean_absolute_difference_in_changes_between_members_as_percent_of_their_mean_size": 15.4}, "PBEsol against r²SCAN": {"on_each_member's_sign": {"agree": 2, "disagree": 0}, "on_each_pair's_order": {"agree": 1, "disagree": 0}, "mean_difference": -0.14, "mean_absolute_difference_as_percent_of_the_mean_size": 0.2, "mean_absolute_difference_in_changes_between_members_as_percent_of_their_mean_size": 0.0}}}, {"quantity": "shift from free AlMe2Cl's Al bonded to 2 C and Cl, in eV", "methods_and_checks": ["Plane-wave PAW DFT in VASP 6.6.1, as the difference of total energies with and without a core hole, corrected on a surface for the hole's periodic images. Each functional takes the same structure, which r²SCAN+rVV10 in our DFT code relaxed, mostly from a learned potential's proposal. Each element's binding energies are tied to one measured line, so the functionals' agreement on their size shows little, and it's their changes between members that test them. The runs have a frozen core, and on our test molecules r²SCAN's 2p shifts of Al, Si, P and S were on average 6 to 7% larger than all-electron PySCF's, by up to 0.6 eV, and some metals' were off by as large a share or more. A small shift whose initial- and final-state parts nearly cancel can be off by a larger one. A member with unlike atoms of an element gives the sort that its note names. Unless the quantity names an element, that atom can be of another element from one member to the next, as the one that binds comes first. Outside metals each face has its own zero, its vacuum level, so a change of binding energy between faces includes that of their potentials, and spectra wouldn't show it as it stands. Members can differ in their site and coverage, and their own records have the known errors."], "members": [{"member": "bare α-quartz SiO₂(0001), closed by siloxane bridges", "note": "2p3/2 of Al in AlMe2Cl, bonded to 2 C and Cl, and to O of the surface; counted from free AlMe2Cl's Al bonded to 2 C and Cl; its sort is unchecked against measurements", "r²SCAN": -1.42, "HSE06": -1.44, "PBEsol": -1.48}, {"member": "α-quartz SiO₂(0001) with 9.7 geminal silanols per nm²", "note": "2p3/2 of Al in AlMe2Cl, bonded to 2 C and Cl, and to O of the surface; counted from free AlMe2Cl's Al bonded to 2 C and Cl; its sort is unchecked against measurements", "r²SCAN": -1.55, "HSE06": -1.58, "PBEsol": -1.61}], "agreement": {"margin": 0.1, "all methods": {"on_each_member's_sign": {"agree": 2, "disagree": 0}, "on_each_pair's_order": {"agree": 1, "disagree": 0}}, "HSE06 against r²SCAN": {"on_each_member's_sign": {"agree": 2, "disagree": 0}, "on_each_pair's_order": {"agree": 1, "disagree": 0}, "mean_difference": -0.025, "mean_absolute_difference_as_percent_of_the_mean_size": 1.7, "mean_absolute_difference_in_changes_between_members_as_percent_of_their_mean_size": 7.7}, "PBEsol against r²SCAN": {"on_each_member's_sign": {"agree": 2, "disagree": 0}, "on_each_pair's_order": {"agree": 1, "disagree": 0}, "mean_difference": -0.06, "mean_absolute_difference_as_percent_of_the_mean_size": 4.0, "mean_absolute_difference_in_changes_between_members_as_percent_of_their_mean_size": 0.0}}}, {"quantity": "Cl 2p3/2 binding energy from the clean face's vacuum level, in eV", "methods_and_checks": ["Plane-wave PAW DFT in VASP 6.6.1, as the difference of total energies with and without a core hole, corrected on a surface for the hole's periodic images. Each functional takes the same structure, which r²SCAN+rVV10 in our DFT code relaxed, mostly from a learned potential's proposal. Each element's binding energies are tied to one measured line, so the functionals' agreement on their size shows little, and it's their changes between members that test them. The runs have a frozen core, and on our test molecules r²SCAN's 2p shifts of Al, Si, P and S were on average 6 to 7% larger than all-electron PySCF's, by up to 0.6 eV, and some metals' were off by as large a share or more. A small shift whose initial- and final-state parts nearly cancel can be off by a larger one. A member with unlike atoms of an element gives the sort that its note names. Unless the quantity names an element, that atom can be of another element from one member to the next, as the one that binds comes first. Outside metals each face has its own zero, its vacuum level, so a change of binding energy between faces includes that of their potentials, and spectra wouldn't show it as it stands. Members can differ in their site and coverage, and their own records have the known errors."], "members": [{"member": "bare α-quartz SiO₂(0001), closed by siloxane bridges", "note": "2p3/2 of Cl in AlMe2Cl, bonded to Al; its sort is unchecked against measurements", "r²SCAN": 204.01, "HSE06": 203.98, "PBEsol": 204.01}, {"member": "α-quartz SiO₂(0001) with 9.7 geminal silanols per nm²", "note": "2p3/2 of Cl in AlMe2Cl, bonded to Al; its sort is unchecked against measurements", "r²SCAN": 204.26, "HSE06": 204.22, "PBEsol": 204.26}], "agreement": {"margin": 0.1, "all methods": {"on_each_member's_sign": {"agree": 2, "disagree": 0}, "on_each_pair's_order": {"agree": 1, "disagree": 0}}, "HSE06 against r²SCAN": {"on_each_member's_sign": {"agree": 2, "disagree": 0}, "on_each_pair's_order": {"agree": 1, "disagree": 0}, "mean_difference": -0.035, "mean_absolute_difference_as_percent_of_the_mean_size": 0.0, "mean_absolute_difference_in_changes_between_members_as_percent_of_their_mean_size": 4.0}, "PBEsol against r²SCAN": {"on_each_member's_sign": {"agree": 2, "disagree": 0}, "on_each_pair's_order": {"agree": 1, "disagree": 0}, "mean_difference": 0.0, "mean_absolute_difference_as_percent_of_the_mean_size": 0.0, "mean_absolute_difference_in_changes_between_members_as_percent_of_their_mean_size": 0.0}}}, {"quantity": "shift from free AlMe2Cl's Cl bonded to Al, in eV", "methods_and_checks": ["Plane-wave PAW DFT in VASP 6.6.1, as the difference of total energies with and without a core hole, corrected on a surface for the hole's periodic images. Each functional takes the same structure, which r²SCAN+rVV10 in our DFT code relaxed, mostly from a learned potential's proposal. Each element's binding energies are tied to one measured line, so the functionals' agreement on their size shows little, and it's their changes between members that test them. The runs have a frozen core, and on our test molecules r²SCAN's 2p shifts of Al, Si, P and S were on average 6 to 7% larger than all-electron PySCF's, by up to 0.6 eV, and some metals' were off by as large a share or more. A small shift whose initial- and final-state parts nearly cancel can be off by a larger one. A member with unlike atoms of an element gives the sort that its note names. Unless the quantity names an element, that atom can be of another element from one member to the next, as the one that binds comes first. Outside metals each face has its own zero, its vacuum level, so a change of binding energy between faces includes that of their potentials, and spectra wouldn't show it as it stands. Members can differ in their site and coverage, and their own records have the known errors."], "members": [{"member": "bare α-quartz SiO₂(0001), closed by siloxane bridges", "note": "2p3/2 of Cl in AlMe2Cl, bonded to Al; counted from free AlMe2Cl's Cl bonded to Al; its sort is unchecked against measurements", "r²SCAN": -1.34, "HSE06": -1.34, "PBEsol": -1.36}, {"member": "α-quartz SiO₂(0001) with 9.7 geminal silanols per nm²", "note": "2p3/2 of Cl in AlMe2Cl, bonded to Al; counted from free AlMe2Cl's Cl bonded to Al; its sort is unchecked against measurements", "r²SCAN": -1.09, "HSE06": -1.1, "PBEsol": -1.11}], "agreement": {"margin": 0.1, "all methods": {"on_each_member's_sign": {"agree": 2, "disagree": 0}, "on_each_pair's_order": {"agree": 1, "disagree": 0}}, "HSE06 against r²SCAN": {"on_each_member's_sign": {"agree": 2, "disagree": 0}, "on_each_pair's_order": {"agree": 1, "disagree": 0}, "mean_difference": -0.005, "mean_absolute_difference_as_percent_of_the_mean_size": 0.4, "mean_absolute_difference_in_changes_between_members_as_percent_of_their_mean_size": 4.0}, "PBEsol against r²SCAN": {"on_each_member's_sign": {"agree": 2, "disagree": 0}, "on_each_pair's_order": {"agree": 1, "disagree": 0}, "mean_difference": -0.02, "mean_absolute_difference_as_percent_of_the_mean_size": 1.6, "mean_absolute_difference_in_changes_between_members_as_percent_of_their_mean_size": 0.0}}}, {"quantity": "C 1s binding energy from the clean face's vacuum level, in eV", "methods_and_checks": ["Plane-wave PAW DFT in VASP 6.6.1, as the difference of total energies with and without a core hole, corrected on a surface for the hole's periodic images. Each functional takes the same structure, which r²SCAN+rVV10 in our DFT code relaxed, mostly from a learned potential's proposal. Each element's binding energies are tied to one measured line, so the functionals' agreement on their size shows little, and it's their changes between members that test them. The runs have a frozen core, and on our test molecules r²SCAN's 2p shifts of Al, Si, P and S were on average 6 to 7% larger than all-electron PySCF's, by up to 0.6 eV, and some metals' were off by as large a share or more. A small shift whose initial- and final-state parts nearly cancel can be off by a larger one. A member with unlike atoms of an element gives the sort that its note names. Unless the quantity names an element, that atom can be of another element from one member to the next, as the one that binds comes first. Outside metals each face has its own zero, its vacuum level, so a change of binding energy between faces includes that of their potentials, and spectra wouldn't show it as it stands. Members can differ in their site and coverage, and their own records have the known errors."], "members": [{"member": "bare α-quartz SiO₂(0001), closed by siloxane bridges", "note": "1s of C in AlMe2Cl, bonded to 3 H and Al; its sort is unchecked against measurements", "r²SCAN": 288.47, "HSE06": 288.51, "PBEsol": 288.54}, {"member": "α-quartz SiO₂(0001) with 9.7 geminal silanols per nm²", "note": "1s of C in AlMe2Cl, bonded to 3 H and Al; its sort is unchecked against measurements", "r²SCAN": 288.53, "HSE06": 288.56, "PBEsol": 288.6}], "agreement": {"margin": 0.1, "all methods": {"on_each_member's_sign": {"agree": 2, "disagree": 0}, "on_each_pair's_order": {"agree": 0, "disagree": 0, "too_close_to_tell": 1}}, "HSE06 against r²SCAN": {"on_each_member's_sign": {"agree": 2, "disagree": 0}, "on_each_pair's_order": {"agree": 0, "disagree": 0, "too_close_to_tell": 1}, "mean_difference": 0.035, "mean_absolute_difference_as_percent_of_the_mean_size": 0.0, "mean_absolute_difference_in_changes_between_members_as_percent_of_their_mean_size": null}, "PBEsol against r²SCAN": {"on_each_member's_sign": {"agree": 2, "disagree": 0}, "on_each_pair's_order": {"agree": 0, "disagree": 0, "too_close_to_tell": 1}, "mean_difference": 0.07, "mean_absolute_difference_as_percent_of_the_mean_size": 0.0, "mean_absolute_difference_in_changes_between_members_as_percent_of_their_mean_size": null}}}, {"quantity": "shift from free AlMe2Cl's C bonded to 3 H and Al, in eV", "methods_and_checks": ["Plane-wave PAW DFT in VASP 6.6.1, as the difference of total energies with and without a core hole, corrected on a surface for the hole's periodic images. Each functional takes the same structure, which r²SCAN+rVV10 in our DFT code relaxed, mostly from a learned potential's proposal. Each element's binding energies are tied to one measured line, so the functionals' agreement on their size shows little, and it's their changes between members that test them. The runs have a frozen core, and on our test molecules r²SCAN's 2p shifts of Al, Si, P and S were on average 6 to 7% larger than all-electron PySCF's, by up to 0.6 eV, and some metals' were off by as large a share or more. A small shift whose initial- and final-state parts nearly cancel can be off by a larger one. A member with unlike atoms of an element gives the sort that its note names. Unless the quantity names an element, that atom can be of another element from one member to the next, as the one that binds comes first. Outside metals each face has its own zero, its vacuum level, so a change of binding energy between faces includes that of their potentials, and spectra wouldn't show it as it stands. Members can differ in their site and coverage, and their own records have the known errors."], "members": [{"member": "bare α-quartz SiO₂(0001), closed by siloxane bridges", "note": "1s of C in AlMe2Cl, bonded to 3 H and Al; counted from free AlMe2Cl's C bonded to 3 H and Al; its sort is unchecked against measurements", "r²SCAN": -1.43, "HSE06": -1.44, "PBEsol": -1.45}, {"member": "α-quartz SiO₂(0001) with 9.7 geminal silanols per nm²", "note": "1s of C in AlMe2Cl, bonded to 3 H and Al; counted from free AlMe2Cl's C bonded to 3 H and Al; its sort is unchecked against measurements", "r²SCAN": -1.38, "HSE06": -1.38, "PBEsol": -1.39}], "agreement": {"margin": 0.1, "all methods": {"on_each_member's_sign": {"agree": 2, "disagree": 0}, "on_each_pair's_order": {"agree": 0, "disagree": 0, "too_close_to_tell": 1}}, "HSE06 against r²SCAN": {"on_each_member's_sign": {"agree": 2, "disagree": 0}, "on_each_pair's_order": {"agree": 0, "disagree": 0, "too_close_to_tell": 1}, "mean_difference": -0.005, "mean_absolute_difference_as_percent_of_the_mean_size": 0.4, "mean_absolute_difference_in_changes_between_members_as_percent_of_their_mean_size": null}, "PBEsol against r²SCAN": {"on_each_member's_sign": {"agree": 2, "disagree": 0}, "on_each_pair's_order": {"agree": 0, "disagree": 0, "too_close_to_tell": 1}, "mean_difference": -0.015, "mean_absolute_difference_as_percent_of_the_mean_size": 1.1, "mean_absolute_difference_in_changes_between_members_as_percent_of_their_mean_size": null}}}, {"quantity": "shift from the substrate's own line, of a surface atom that the species has changed, in eV", "methods_and_checks": ["Plane-wave PAW DFT in VASP 6.6.1, as the difference of total energies with and without a core hole, corrected on a surface for the hole's periodic images. Each functional takes the same structure, which r²SCAN+rVV10 in our DFT code relaxed, mostly from a learned potential's proposal. Each element's binding energies are tied to one measured line, so the functionals' agreement on their size shows little, and it's their changes between members that test them. The runs have a frozen core, and on our test molecules r²SCAN's 2p shifts of Al, Si, P and S were on average 6 to 7% larger than all-electron PySCF's, by up to 0.6 eV, and some metals' were off by as large a share or more. A small shift whose initial- and final-state parts nearly cancel can be off by a larger one. A member with unlike atoms of an element gives the sort that its note names. Unless the quantity names an element, that atom can be of another element from one member to the next, as the one that binds comes first. Outside metals each face has its own zero, its vacuum level, so a change of binding energy between faces includes that of their potentials, and spectra wouldn't show it as it stands. Members can differ in their site and coverage, and their own records have the known errors."], "members": [{"member": "bare α-quartz SiO₂(0001), closed by siloxane bridges", "note": "1s of surface O bonded to 2 Si, and to Al of the species; its sort is unchecked against measurements", "r²SCAN": 0.76, "HSE06": 0.76, "PBEsol": 0.71}, {"member": "α-quartz SiO₂(0001) with 9.7 geminal silanols per nm²", "note": "1s of surface O bonded to H and Si, and to Al of the species; its sort is unchecked against measurements", "r²SCAN": 0.97, "HSE06": 0.96, "PBEsol": 0.89}], "agreement": {"margin": 0.1, "all methods": {"on_each_member's_sign": {"agree": 2, "disagree": 0}, "on_each_pair's_order": {"agree": 1, "disagree": 0}}, "HSE06 against r²SCAN": {"on_each_member's_sign": {"agree": 2, "disagree": 0}, "on_each_pair's_order": {"agree": 1, "disagree": 0}, "mean_difference": -0.005, "mean_absolute_difference_as_percent_of_the_mean_size": 0.6, "mean_absolute_difference_in_changes_between_members_as_percent_of_their_mean_size": 4.8}, "PBEsol against r²SCAN": {"on_each_member's_sign": {"agree": 2, "disagree": 0}, "on_each_pair's_order": {"agree": 1, "disagree": 0}, "mean_difference": -0.065, "mean_absolute_difference_as_percent_of_the_mean_size": 7.5, "mean_absolute_difference_in_changes_between_members_as_percent_of_their_mean_size": 14.3}}}]}